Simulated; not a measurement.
{"formula": "GeSe", "space_group": "Pnma", "property": "point defect", "of": {"defect": "Se on Ge's site"}, "method": {"name": "r²SCAN+rVV10 supercell at one k-point, searched from several starting structures in PBEsol, corrected for its size, and set against HSE06's band edges", "program": "VASP 6.6.1, with our DFT code for the band edges and the permittivity, and pydefect 0.10.1 for the correction", "known_error": "This sort of defect wasn't checked systematically, but donors' levels deeper than 0.1 eV were 0.4 eV from measured ones on average, and anion vacancies' 0.6 eV; formation energies were 0.5 eV off for Schottky and Frenkel pairs, nearly all in halides, and a like calculation of neutral oxygen vacancies was 0.8 eV off."}, "notes": ["Charges from +2 to −2 were calculated, in a supercell of 48 atoms whose images lie 9.9 Å apart. There, at one mean-value k-point, away from Γ, VASP relaxed 21 defect structures with PBEsol, and then, with r²SCAN+rVV10, the best at each charge that the defect held. A relaxation stops, often at its first step in the second functional, once it is predicted to gain under 4 meV more in the first or 8 meV in the second, and that gain is counted. One that runs out of steps may have up to 50 meV left. The size correction (after Kumagai and Oba) uses a static permittivity of 17 to 22 by axis.", "Only the nearest neighbours are listed, so longer bonds may be left out.", "The remaining notes are on the crystal's structure and ground state.", "A real form can lie above another if it is made at high pressure or temperature. DFT can also misrank two forms, as r²SCAN puts rutile above anatase, and hcp Co above bcc."], "caution": "Some of these results are doubtful; see the notes after them.", "values": {"stable_charges": null, "transition_levels": null, "formation_energy_with_fermi_level_at_valence_band_top_eV": null, "formation_energy_with_fermi_level_in_mid_gap_eV": null}, "structure": {"cell": {"a": 10.957, "b": 3.798, "c": 4.547}, "sites": [["Ge", "4c", 0.1242, 0.25, 0.1164], ["Se", "4c", 0.3518, 0.25, 0.9896]], "relaxed_in": "r²SCAN+rVV10", "starting_structure": "a measured one from the Crystallography Open Database"}, "ground_state": {"method": "r²SCAN+rVV10", "program": "our DFT code", "energy_above_hull_meV_per_atom": 29, "magnetic_order": "none"}, "notes_on_the_results": {"notes": ["The band edges are HSE06's, by our DFT code, 1.4 eV apart. Aligned by the mean electrostatic potential, HSE06's valence-band top lies 0.13 eV below r²SCAN+rVV10's, and its conduction-band bottom 0.20 eV above r²SCAN+rVV10's, whose gap is 1.02 eV with the supercell's settings. Unless it is said below, a deep level stays put while those edges move, so its depth changes by that edge's shift.", "The defect's levels aren't settled, since at a charge of −2 the whole cell rearranged. Started from the same rearrangement, the perfect supercell gains nothing that matters in PBEsol, so the rearrangement is the defect's own, and reaches too far for this cell.", "The study goes on without counting those runs of the defect, so none of the numbers below is settled. As the Fermi level rises through the gap, the defect's charge goes from +2 to +1, then 0, then −1, then −2. (+2/+1) lies 0.02 eV above the valence-band top and 1.33 eV below the conduction-band bottom. (+1/0) lies 0.03 eV above the valence-band top and 1.33 eV below the conduction-band bottom. (0/−1) lies 0.74 eV above the valence-band top and 0.62 eV below the conduction-band bottom. (−1/−2) lies 0.81 eV above the valence-band top and 0.54 eV below the conduction-band bottom. At a charge of −1 the hole has a wide orbital made of the band's own states, so that hole's energy is counted from the valence-band top, and moves with it from r²SCAN to HSE06.", "At a charge of +2, it has 3 Se at 2.37 to 2.79 Å, where Ge had 3 Se at 2.56 Å, and lies 0.5 Å off the site. At a charge of +1, with one unpaired electron and 62% of the atoms' spin on two Se, it has 2 Se at 2.37 Å, where Ge had 3 Se at 2.56 Å, and lies 0.4 Å off the site. At a charge of 0, it has 2 Se at 2.39 Å and 1 Ge at 2.90 Å, where Ge had 3 Se at 2.56 Å, and lies 1.1 Å off the site, and 2 Se atoms have moved 0.6 to 0.8 Å away from the defect's site. At a charge of −1, with one unpaired electron and 38% of the atoms' spin on two Se, it has 1 Se at 2.36 Å and 2 Ge at 2.73 to 2.83 Å, where Ge had 3 Se at 2.56 Å, and lies 1.5 Å off the site, and one Se atom has moved 1.1 Å away from the defect's site. At a charge of −2, it has 1 Se at 2.40 Å and 2 Ge at 2.58 to 2.82 Å, where Ge had 3 Se at 2.56 Å, and lies 0.9 Å off the site.", "Formation energy, not settled: 1.84 eV with the Fermi level in mid-gap (1.79 eV at the valence-band top and 0.67 eV at the conduction-band bottom), under the conditions of growth that favour the defect most, with chemical potentials, counted from the elements at 0 K, of −0.45 eV for Se and 0.00 eV for Ge, in equilibrium with solid GeSe₂ from the Materials Project. These energies put the crystal 13 meV per atom above its competing phases of other formulas, which is within the functional's error, so it is taken as level with them, which narrows the chemical potentials' range or fixes them.", "At a charge of −1 the defect can capture a hole from the valence-band top, which frees 0.74 eV. Its luminescence isn't settled, since its levels aren't, so these numbers are only for information. The atoms then move, by 12.4 amu^½ Å in mass-weighted distance, and give 0.37 eV to phonons, so the emission peaks at 0.36 eV. Of that relaxation, 0.04 eV is the correction for the cell's size, mostly for the ions' polarisation beyond it. The motion and its forces are only those within the cell. By the forces that set off that motion, the phonons' mean energy is 7 meV, and so the Huang–Rhys factor is 57. That makes the band 0.12 eV wide at half its height in the cold, and 0.33 eV at 300 K. The two states' parabolas cross 0.09 eV up, which is the classical barrier to capture without light. Any error in HSE06's gap passes into these energies.", "At a charge of −2 at least one starting structure didn't settle, or rearranged the whole cell, and is left out. That near the valence-band top, and at so high a charge, (+2/+1) may not lie in the gap at all, given the error of the correction for the cell's size.", "These further numbers aren't settled. Another state at a charge of −2 isn't counted, since the whole cell rearranged. If it is counted, then by r²SCAN+rVV10's own states, at +2, +1, 0, −1 and −2, (0/−2) lies 0.50 eV above the valence-band top. The formation energy in mid-gap is then 1.48 eV, under the conditions of growth that favour the defect most.", "The remaining notes are on the crystal's structure and ground state.", "The crystal lies 29 meV per atom above another structure of this formula, one from Alexandria in space group R-3m.", "At its size, the gap in r²SCAN+rVV10 is typically 20 to 40% too narrow, by our tests, and can be under half the real one."]}, "run_times": {"this_property": ["Our DFT code, r²SCAN single point, 2 runs (8 atoms): 8 s (60 k-points) and 13 s (210 k-points) on 4 vCPUs (AMD EPYC).", "Our DFT code, r²SCAN single point with band energies, 3 runs (8 atoms): from 5 s (120 k-points, bands at 4 k-points) to 14 s (60 k-points, bands at 84 k-points) on 4 vCPUs (AMD EPYC), summing to 28 s.", "Our DFT code, HSE06 single point with band energies (8 atoms, 108 k-points, bands at 6 k-points): 1.9 min on 16 vCPUs (AMD EPYC).", "Our DFT code, r²SCAN DFPT Γ-point phonons, permittivity and Born charges with their ground state (8 atoms, 120 k-points, 576-point k-mesh for the density and further k-points of its own for the field's response): 93 s on 16 vCPUs (AMD EPYC).", "pydefect, finite-size charge corrections, 21 runs: 2 to 3 s each on 4 vCPUs (AMD EPYC), summing to 51 s.", "Its runs, timed or not, include those on the perfect crystal, and any on an element, but not those behind its hull of competing phases."]}}